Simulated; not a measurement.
{"formula": "BiCuO2", "space_group": "R-3m", "property": "Bader charges", "method": {"name": "r²SCAN, with Bader's analysis of the density", "program": "our DFT code", "known_error": "In our tests on over 100 crystals, our DFT code's and VASP's mean charges of an element differed by 0.01 e in the median, and by about 0.3 e at most, in perchlorates, where our DFT code's match a calculation with all the electrons."}, "notes": ["A Bader charge is not an oxidation state: in a salt it's usually smaller, and in an alloy it also counts how the atoms share the space.", "Our own script averages the atoms' charges, and gives any maximum of the density on a bond between two like atoms of a non-metal or metalloid to those atoms.", "The values leave out spin–orbit coupling.", "The remaining notes are on the crystal's structure and ground state.", "r²SCAN binds monovalent Cu in oxides too weakly against divalent Cu and the metal, by about 0.1 eV for each Cu atom in our test against measurement. So it makes Cu₂O unstable against CuO and Cu, though the real one is stable.", "r²SCAN puts Cu's and Ag's filled d levels too high, so such a compound's gap is typically 0.8 to 1.5 eV too narrow, and can close.", "With spin–orbit coupling a gap in r²SCAN is usually too narrow, so it needn't be nearer the real one than the gap without."], "caution": "The crystal's structure or ground state is in some doubt; see the notes after the results.", "values": {"mean_charges_e": {"Bi": 1.94, "Cu": 0.57, "O": -1.25}, "mean_basin_volumes_Å3": {"Bi": 18.9, "Cu": 20.9, "O": 14.5}}, "structure": {"cell": {"a": 3.719, "c": 17.231}, "sites": [["Bi", "3a", 0, 0, 0], ["Cu", "3b", 0, 0, 0.5], ["O", "6c", 0, 0, 0.3955]], "relaxed_in": "r²SCAN", "starting_structure": "a calculated one from the Alexandria database"}, "ground_state": {"method": "r²SCAN", "program": "our DFT code", "energy_above_hull_meV_per_atom": 141, "magnetic_order": "none"}, "notes_on_the_results": {"notes": ["The remaining notes are on the crystal's structure and ground state.", "Another structure of this formula, one from the Materials Project in space group P2_1/m, lies 92 meV per atom below the crystal."]}, "run_times": {"this_property": ["Our DFT code, r²SCAN single point with Bader charges (4 atoms, 675 k-points): 3 s on 4 vCPUs (AMD EPYC)."]}}